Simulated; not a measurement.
{"formula": "C24H28LiN8PrS4", "space_group": "I-4", "property": "refractive index and optical absorption", "method": {"name": "r²SCAN+rVV10 by independent particles, moved to HSE06's gap, without excitons, local fields, phonons or spin–orbit coupling", "program": "our DFT code"}, "notes": ["Local fields, which are strong in a molecule or a molecular ion, would lower the index most along its bonds, and can halve the birefringence. The 4f electrons of Pr are held in the core, so every transition from or to them is missing, and the real crystal can absorb light below these onsets.", "The onsets share the error of HSE06's gap. In our tests on six semiconductors with 4f electrons in the core, HSE06's gap was narrower than the measured one, mostly an edge of absorption, by 0.35 eV on average and by up to 0.6.", "Coordinates of k are in the reciprocal axes of the conventional cell.", "The remaining notes are on the crystal's structure and ground state.", "Pr is calculated as trivalent, with its 4f electrons held in the core, so their moment and levels are left out. Its PAW file is pslibrary's, regenerated with an added f projector that was set by agreement with VASP.", "The gap in r²SCAN+rVV10 is usually too narrow, but the 4f levels that are left out, above all Pr's and Tb's, can really lie inside a wide gap, and make the real one narrower still."], "caution": "The crystal's structure or ground state is in some doubt; see the notes after the results.", "values": {"refractive_index_at_long_wavelengths": 1.81, "electronic_permittivity": 3.29, "refractive_index_at_589_nm": 1.88, "refractive_index_at_589_nm_by_polarisation": {"across c": 1.83, "along c": 1.97}, "birefringence_at_long_wavelengths": 0.131, "birefringence_at_589_nm": 0.145, "abbe_number": 17, "onset_of_direct_absorption_at_1_per_μm_eV": 3.57, "onset_above_band_gap_eV": 0.23, "onset_of_direct_absorption_at_10_per_μm_eV": 3.97, "direct_absorption_at_589_nm_per_μm": 0, "efficiency_of_an_ideal_solar_cell_0.5_μm_thick_by_direct_absorption_percent": 1.1}, "structure": {"cell": {"a": 10.657, "c": 12.724}, "sites": [["Li", "2a", 0, 0, 0], ["Pr", "2c", 0, 0.5, 0.25], ["C", "8g", 0.0277, 0.1509, 0.7981], ["C", "8g", 0.063, 0.1599, 0.6932], ["C", "8g", 0.1006, 0.8092, 0.8298], ["C", "8g", 0.0824, 0.7746, 0.1595], ["C", "8g", 0.1113, 0.78, 0.4477], ["C", "8g", 0.1176, 0.8189, 0.3356], ["N", "8g", 0.0815, 0.7369, 0.2616], ["N", "8g", 0.1064, 0.1071, 0.872], ["H", "8g", -0.0024, 0.1941, 0.635], ["H", "8g", 0.0241, 0.729, 0.4624], ["H", "8g", 0.1292, 0.849, 0.9047], ["H", "8g", 0.1017, 0.7073, 0.8398], ["H", "8g", 0.1669, 0.1689, 0.2308], ["H", "8g", 0.1187, 0.8617, 0.4988], ["H", "8g", 0.1878, 0.7156, 0.467], ["S", "8g", 0.0467, 0.6604, 0.0687]], "relaxed_in": "r²SCAN+rVV10", "starting_structure": "a measured one from the Crystallography Open Database"}, "ground_state": {"method": "r²SCAN+rVV10", "program": "our DFT code", "energy_above_hull_meV_per_atom": 163, "magnetic_order_without_4f_moments": "none"}, "notes_on_the_results": {"notes": ["Every transition is moved up by 0.71 eV, which makes the least direct gap 3.34 eV, as in HSE06. That is also its band gap.", "The transition across r²SCAN+rVV10's least direct gap, at the zone-boundary point k = (0.5, 0.5, 0.5), is forbidden or nearly so: its Kane energy 2|p|²/m is under 0.01 eV. The first transition at that point whose mean Kane energy is 1 eV or more lies 1.02 eV higher.", "The polarisations' onsets lie close together: their spread, from where one reaches 1 per μm to where all do, is 0.03 eV.", "Up to 10 eV, the mean ε₂, smoothed, has peaks of 4.1 at 4.5 eV, 1.2 at 5.5 eV and 4.1 at 6.3 eV.", "The remaining notes are on the crystal's structure and ground state.", "The crystal's relaxation moved far from the starting structure.", "Its volume ends 12% smaller and its cell's c ends 8% shorter than in the measured structure from which it began, which is beyond the usual error."], "on_the_method": {"known_error": "We have no test with 4f electrons held in the core, and in our tests on 54 other crystals with direct gaps over 1.2 eV, it missed the refractive index measured below the gap by 3% on average."}}, "run_times": {"this_property": ["Our DFT code, HSE06 single point with band energies (66 atoms, 16 k-points, bands at 2 k-points): 4.2 min on 32 vCPUs (AMD EPYC).", "Our DFT code, r²SCAN+rVV10 single point with independent-particle optics, 2 runs (66 atoms, 3×3×3 k-mesh): 34 s (1 k-point for the optics, 100 empty bands) and 4.1 min (173 empty bands) on 16 vCPUs (AMD EPYC).", "Together these used 3.5 vCPU-hours."]}}